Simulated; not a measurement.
{"formula": "Eu2Co3O8", "space_group": "C2/m", "property": "band gap", "method": {"name": "HSE06, without phonons or spin–orbit coupling", "program": "dft", "known_error": "In our tests on 44 magnetic insulators of 3d metals, HSE06 missed the measured gap, mostly an edge of absorption, by 0.7 eV on average, and was usually too wide."}, "notes": ["Whether the gap is direct is judged in the zone of the magnetic cell, which is twice as large as the crystal's primitive cell and folds its bands.", "HSE06 can hold up moments and open a false gap in a compound that is really a metal, as many with one d electron or a mixed valence are.", "HSE06 with spin–orbit coupling isn't set up here for magnets.", "Spin–orbit coupling, which is left out, splits a partly filled f shell, and may change this gap markedly.", "The remaining notes are on the crystal's structure and ground state.", "r²SCAN puts Eu's filled 4f levels too high, which narrows the gap of a compound of divalent Eu or closes it, and its volume can be 5% too small. It also binds trivalent Eu too weakly, by about 0.6 eV for each Eu atom beyond its usual error, in our test against measurement.", "r²SCAN+U can choose the wrong magnetic order, or give one to a crystal that really has none."], "caution": "The crystal's structure or ground state is in some doubt; see the notes after the results.", "values": {"band_gap_eV": 2.22, "gap_type": "indirect, but nearly direct", "least_direct_gap_eV": 2.23, "band_gap_with_spin_orbit_eV": null, "sizes_of_the_largest_moments_within_atomic_spheres_μB": {"Eu": 5.84, "Co": 0.95}}, "structure": {"cell": {"a": 10.901, "b": 5.83, "c": 4.959, "beta": 109.71}, "sites": [["Eu", "4i", 0.2788, 0, 0.8167], ["Co", "2a", 0, 0, 0], ["Co", "4h", 0, 0.2512, 0.5], ["O", "4i", 0.0956, 0, 0.4024], ["O", "4i", 0.3954, 0, 0.5389], ["O", "8j", 0.1011, 0.2192, 0.898]], "relaxed_in": "r²SCAN+U (U = 2.3 eV on Co)", "starting_structure": "a guess, made by putting other elements into another crystal's structure, and relaxing or resizing it with learned potentials"}, "ground_state": {"method": "r²SCAN+U", "program": "dft", "energy_above_hull_meV_per_atom": 70, "band_gap_eV": 0.57, "magnetic_order": "antiferromagnetic", "kind_of_order_is_decided_in_this_method": false}, "notes_on_the_results": {"notes": ["The remaining notes are on the crystal's structure and ground state.", "Its Eu has a moment of about 6 μB, which marks it as trivalent, or nearly so. The real trivalent ion has no moment in its ground state, since its orbital moment, which is left out here, cancels its spin. r²SCAN+U also puts its one empty majority-spin 4f level at or just above the Fermi level, which closes any real gap or makes it far too narrow.", "The magnetic order is undecided, since the lowest states are too close to rank with confidence.", "The gap depends on the order: in r²SCAN+U and on the same k-points, another state, with a net moment of 13.0 μB per formula unit, has a gap that is 0.22 eV narrower."]}, "run_times": {"this_property": ["HSE06 single point with band energies (26 atoms, 30 k-points, bands at 6 k-points, spin-polarised): 1.8 min on 16 vCPUs (Intel Xeon)."]}}